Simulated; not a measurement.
{"formula": "Pd2Al3", "space_group": "P-3m1", "property": "surface energy and work function", "of": {"face": "(1 0 -1 0)", "terminations": ["Al, with PdAl at 1.22 Å beneath it as cut", "PdAl, with PdAl at 1.22 Å beneath it as cut"]}, "method": {"name": "r²SCAN on a slab", "program": "dft", "known_error": "In our r²SCAN tests, work functions were 0.2 eV too low on average and up to 0.7 (37 faces of 16 crystals), and five elements' mean surface energies within 21% of measurement; compounds' are untested."}, "notes": ["The surface stress is rough: in our test on one face of a metal, it went from 0.8 to 1.9 N/m with the mesh and the thickness.", "The cut breaks 23.0 Pd–Al (2.57 to 2.64 Å), 18.4 Al–Al (2.86 to 3.04 Å) and 4.6 Pd–Pd (2.92 Å) bonds per nm², for the two new faces together.", "The slab's two sides differ, so its energy and stress are their means, and any pair of numbers is in the order of the terminations.", "The slab is bare and stoichiometric. A learned potential (PET-OMat) chose its cut and starting positions, from which r²SCAN relaxed it, with its middle held. A reconstruction may have been missed, and no other thickness was tried."], "values": {"mean_surface_energy_J_per_m2": 1.57, "work_function_eV": [4.04, 4.36], "mean_tensile_surface_stress_averaged_over_directions_N_per_m": 0.4, "outer_atoms_move_out_from_slab_middle_A": [{"Al": -0.07}, {"Pd": -0.17, "Al": -0.28}]}, "structure": {"cell": {"a": 4.223, "c": 5.149}, "sites": [["Pd", "2d", "1/3", "2/3", 0.1568], ["Al", "1a", 0, 0, 0], ["Al", "2d", "1/3", "2/3", 0.6459]], "relaxed_in": "r²SCAN", "starting_structure": "a calculated one from the Materials Project", "slab": {"atoms": 20, "thickness_A": 14.6, "surface_cell": {"a": 4.22, "b": 5.15, "gamma": 90.0}}}, "ground_state": {"method": "r²SCAN", "program": "dft", "energy_above_hull_meV_per_atom": 0, "magnetic_order": "none"}, "notes_on_the_results": {"notes": ["Another cut of this face gives 1.57 J/m²."]}, "run_times": {"this_property": ["The learned potential PET-OMat, first guess at the structure, which DFT may not use (5 atoms): 7 s on 4 vCPUs (Intel Xeon).", "The learned potential PET-OMat, screening and relaxations of candidate slabs, 3 runs (at most 112 atoms): from 26 s (1 face) to 3.2 min (12 faces) on 16 vCPUs (AMD EPYC), summing to 4.2 min.", "r²SCAN relaxation in a fixed cell, 4 runs (cell with vacuum): from 13 s (15 atoms, 81 k-points, 5 steps) to 3.9 min (40 atoms, 36 k-points, 5 steps) on 16 vCPUs, summing to 6.8 min.", "r²SCAN single point, 4 runs: from 21 s (25 atoms, 169 k-points, cell with vacuum) to 39 s (20 atoms, 143 k-points, cell with vacuum) on 16 vCPUs, summing to 2.2 min.", "r²SCAN single point, 4 runs: from 14 s (15 atoms, 169 k-points, cell with vacuum) to 2.2 min (5 atoms, 3,718 k-points) on 4 vCPUs, summing to 3.5 min.", "Together these used 3.8 vCPU-hours.", "These runs were for 4 cuts of its faces together."]}}